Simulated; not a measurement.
{"material": "amorphous Sb₁₇Ge₇Te₇₆", "family": "selector and phase-change alloys", "design": {"base": "Te", "second": "Sb", "second_percent": 17, "third": "Ge", "third_percent": 7, "fourth": null, "fourth_percent": 0}, "nominal_atomic_percent": {"Ge": 7.0, "Sb": 17.0, "Te": 76.0}, "method": "One cell of this glass, which learned potentials quenched from the melt and DFT then relaxed. One cell's values scatter about the glass's. The melts were cooled under a load, which was chosen to bring six trial glasses near their measured densities. So fast a quench leaves more disorder than a real glass has, and the composition may really crystallise or unmix. VASP then calculated the cells in r²SCAN+rVV10 at one k-point, without spin. A cell counts as relaxed if no force is over 0.15 eV/Å. A learned potential proposes how the ions follow a strain or a field, and directions in which it slides are pinned. That can leave one cell's modulus a fifth too high. The moduli are Voigt's averages, an upper bound. Neighbours are counted within 0.4 Å of the sum of their covalent radii but not across four-membered rings, and their means are over the atoms. The mean bond length averages each kind of bond's median. The formation energy is from the elements' crystals and molecules, whose runs had their own cutoff and k-meshes, with no correction. The electrons' responses are plain r²SCAN's. The spectrum is of independent electrons on a finer mesh, with the empty bands raised by HSE06's shift. Tauc's line is fitted where α is 100,000 to 400,000 per cm. The index is at 1550 nm, from that spectrum alone. The index leaves out the defects' absorption, below the Tauc gap or under 0.25 eV in r²SCAN. A nearly gapless cell's index can be a fifth from the others'.", "check_against_measurements": {"summary": "Against measurements on chalcogenide films and glasses, this method's mean error, and its root-mean-square error in a change, were: density 3% low and 4% (32 cases, and 1 with no value); Young's modulus 14% low and 20% (32 cases); index 7% high and 11% (18 cases); dielectric constant κ 4% high and 24% (8 cases, and 2 with no value); Tauc gap 22% low and 29% (27 cases). Over amorphous materials of all sorts, they were 1% high and 2% for 50 bond lengths, and 1% high and 13% for 53 coordination numbers. Between like materials the Tauc gap did no better than predicting no change. There were too few cases to judge dielectric constant κ. No formation energy or thermal conductivity was compared.", "properties": {"density": {"bar": "met", "least_change_taken_as_resolved": "10%"}, "Young's modulus": {"bar": "missed, with an error in a change of 20%, against a bar of 13% and 44% for predicting no change", "least_change_taken_as_resolved": "22%"}, "refractive index": {"bar": "missed, with an error in a change of 11%, against a bar of 3.5% and 22% for predicting no change", "least_change_taken_as_resolved": "13%"}, "mean bond length": {"bar": "missed, with an error in a change of 2.7% among films, against a bar of 2% and 22% for predicting no change", "least_change_taken_as_resolved": "4%"}, "mean coordination number": {"bar": "missed, with an error in a change of 13% (15% among films), against a bar of 10% and 69% for predicting no change", "least_change_taken_as_resolved": "17%"}}, "failed": {"Tauc gap, between like materials": "an error in a change of 29%, against a bar of 9% and 24% for predicting no change"}}, "atoms_in_the_cell": {"Ge": 7, "Sb": 16, "Te": 74}, "density_g_per_cm3": 5.718, "youngs_modulus_gpa": 20.028, "mean_coordination": 2.433, "mean_bond_length_angstrom": 2.817, "formation_energy_ev_per_atom": 0.057, "bulk_modulus_gpa": 16.05, "shear_modulus_gpa": 7.751, "failures": [], "structure_from_the_learned_potential": {"cubic_cell_side_angstrom": 14.879, "positions_angstrom": {"Ge": [[14.471, 7.114, 11.153], [13.108, 13.455, 2.224], [14.54, 14.784, 5.601], [4.059, 4.234, 8.342], [4.975, 14.646, 10.431], [4.953, 11.278, 8.546], [6.15, 4.329, 13.577]], "Sb": [[11.456, 3.567, 2.008], [12.863, 7.279, 1.486], [12.322, 3.012, 5.966], [8.665, 6.959, 0.703], [7.945, 4.638, 8.398], [9.672, 0.139, 3.176], [5.123, 7.922, 7.24], [3.334, 0.533, 8.398], [2.737, 10.254, 1.212], [10.8, 0.534, 13.962], [2.737, 11.176, 5.39], [11.923, 5.963, 7.636], [1.541, 14.134, 2.418], [4.296, 7.382, 13.893], [5.136, 4.499, 4.911], [4.969, 13.812, 14.591]], "Te": [[2.109, 6.772, 10.091], [10.775, 11.39, 8.087], [1.946, 3.515, 14.088], [8.097, 10.589, 5.304], [8.838, 12.491, 11.708], [9.756, 4.914, 3.877], [9.206, 11.334, 2.833], [13.66, 5.337, 3.398], [7.695, 13.684, 7.715], [13.156, 13.585, 11.706], [13.974, 9.23, 3.343], [5.369, 9.794, 0.168], [14.392, 12.214, 5.897], [11.959, 14.11, 9.275], [11.164, 12.986, 0.429], [7.399, 0.598, 9.878], [0.411, 9.41, 12.887], [4.25, 0.85, 12.673], [10.469, 7.72, 3.005], [14.527, 11.24, 1.439], [1.265, 7.579, 0.121], [13.246, 1.777, 14.649], [8.488, 2.251, 4.678], [2.305, 2.899, 9.766], [13.978, 1.451, 7.713], [5.393, 1.005, 3.537], [3.028, 5.772, 6.389], [3.824, 4.607, 12.353], [7.053, 9.736, 8.414], [8.507, 9.717, 11.892], [13.124, 3.207, 12.097], [0.452, 0.35, 11.168], [1.921, 2.839, 4.061], [13.007, 1.229, 3.78], [5.637, 2.564, 7.112], [7.765, 13.212, 14.14], [10.873, 5.368, 14.612], [3.516, 8.725, 11.458], [9.146, 1.966, 0.948], [7.576, 2.416, 12.515], [9.272, 9.58, 14.627], [10.823, 1.773, 10.147], [3.791, 12.442, 2.739], [11.662, 7.38, 12.298], [11.465, 9.825, 10.35], [5.111, 13.209, 6.764], [7.188, 13.652, 2.869], [9.69, 6.834, 9.17], [0.562, 3.694, 6.459], [14.657, 5.187, 13.506], [2.107, 8.727, 4.072], [3.405, 1.309, 1.605], [6.085, 3.939, 1.271], [2.734, 9.973, 8.103], [4.639, 6.143, 2.145], [0.782, 13.819, 14.475], [1.412, 13.464, 9.266], [5.649, 5.835, 9.72], [11.901, 11.958, 4.238], [2.247, 0.194, 5.307], [9.204, 4.254, 11.073], [1.634, 5.538, 2.577], [7.142, 6.347, 5.815], [4.952, 9.371, 4.656], [10.655, 13.827, 5.915], [14.114, 9.393, 9.436], [13.754, 4.909, 9.486], [12.602, 9.476, 13.875], [5.051, 12.119, 10.973], [2.788, 12.015, 13.708], [13.521, 8.228, 6.96], [9.878, 2.026, 7.333], [10.4, 9.338, 6.223], [7.099, 6.682, 12.944]]}}, "structure_relaxed_by_dft": {"cubic_cell_side_angstrom": 15.118, "positions_angstrom": {"Ge": [[14.692, 7.349, 11.411], [13.153, 13.7, 2.216], [14.504, 14.599, 5.373], [4.173, 4.208, 8.431], [5.025, 14.817, 10.537], [5.09, 11.379, 8.576], [6.311, 4.426, 13.726]], "Sb": [[12.095, 3.865, 2.185], [13.413, 7.399, 1.701], [12.418, 2.983, 6.276], [8.948, 7.099, 0.652], [8.026, 4.683, 8.626], [9.662, 0.328, 3.219], [5.221, 8.0, 7.128], [3.311, 0.403, 8.556], [2.751, 10.476, 1.14], [11.167, 0.622, 14.225], [2.302, 11.465, 5.713], [12.023, 5.739, 8.116], [1.544, 14.424, 2.23], [4.521, 7.545, 14.125], [5.31, 4.472, 4.993], [4.825, 14.017, 14.75]], "Te": [[2.064, 6.859, 10.462], [10.992, 11.644, 8.06], [1.988, 3.498, 14.102], [8.243, 10.73, 5.254], [8.956, 12.945, 12.115], [10.055, 5.064, 3.866], [9.414, 11.583, 2.81], [14.276, 5.496, 3.609], [7.674, 14.104, 7.776], [13.304, 13.998, 11.845], [14.203, 9.561, 3.37], [5.442, 10.005, 0.259], [14.665, 12.032, 6.238], [11.861, 14.484, 9.517], [11.308, 13.22, 0.319], [7.37, 0.75, 9.978], [0.313, 9.549, 13.078], [4.2, 0.795, 12.756], [10.805, 7.725, 2.982], [14.736, 11.577, 1.38], [1.461, 7.534, 0.286], [13.685, 1.589, 0.001], [8.553, 2.394, 4.776], [2.623, 2.814, 10.026], [14.136, 1.159, 7.655], [5.366, 1.014, 3.581], [3.072, 5.608, 6.432], [3.937, 4.778, 12.55], [7.142, 9.775, 8.343], [8.857, 10.158, 12.147], [13.404, 3.136, 12.699], [0.119, 0.763, 11.247], [1.602, 2.536, 4.291], [12.653, 1.598, 3.84], [5.746, 2.579, 7.123], [7.691, 13.542, 14.494], [10.994, 5.56, 14.54], [3.502, 8.866, 11.69], [9.663, 2.2, 1.01], [7.789, 2.526, 12.71], [9.436, 9.803, 14.92], [11.006, 2.026, 10.235], [3.696, 12.648, 2.692], [11.709, 7.705, 12.558], [11.637, 10.006, 10.517], [5.219, 13.3, 6.81], [7.126, 14.039, 2.927], [9.744, 6.98, 9.274], [0.678, 3.344, 6.815], [15.009, 5.301, 14.012], [2.231, 9.05, 4.224], [3.505, 1.374, 1.56], [6.298, 3.99, 1.164], [2.817, 10.102, 8.21], [5.237, 6.405, 2.059], [0.761, 13.963, 14.482], [1.431, 13.803, 9.779], [5.651, 5.877, 9.829], [11.956, 11.991, 4.096], [2.067, 15.101, 5.273], [9.273, 4.479, 11.291], [2.472, 5.949, 2.45], [7.285, 6.334, 5.91], [5.036, 9.334, 4.574], [11.025, 13.853, 5.953], [14.213, 9.287, 9.451], [13.842, 5.005, 10.116], [12.851, 9.673, 14.227], [5.275, 12.265, 10.999], [2.756, 12.075, 13.79], [13.646, 7.851, 7.123], [9.908, 2.069, 7.513], [10.557, 9.548, 6.258], [7.225, 6.841, 13.133]]}}, "run_times": ["melt and quench on a learned NEP in LAMMPS, and an anneal on PET-MAD-S 1.6, 6 runs (97 to 103 atoms): 972 to 1,310 s each on 4 vCPUs (AMD EPYC).", "r²SCAN+rVV10 relaxation in VASP, 6 runs (97 to 103 atoms): 932 to 4,396 s each on 16 vCPUs (AMD EPYC, Intel Xeon).", "r²SCAN response to a field in VASP, with no result, 3 runs: 97 to 199 s each on 16 vCPUs (AMD EPYC).", "r²SCAN+rVV10 elastic constants in VASP, 6 runs (97 to 103 atoms): 957 to 2,336 s each on 16 vCPUs (AMD EPYC, Intel Xeon).", "HSE06 levels in VASP, 4 runs (97 to 103 atoms): 178 to 349 s each on 16 vCPUs (AMD EPYC, Intel Xeon).", "r²SCAN optical spectrum in VASP, 4 runs (97 to 103 atoms): 726 to 1,145 s each on 16 vCPUs (AMD EPYC).", "r²SCAN response to a field in VASP (103 atoms): 5,607 s on 16 vCPUs (AMD EPYC)."]}